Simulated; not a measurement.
{"formula": "Rb2BaP2O7", "space_group": "R32", "property": "band gap", "method": {"name": "HSE06, without phonons or spin–orbit coupling, but for the values that name the coupling", "program": "dft", "known_error": "In our tests on crystals other than halides to which it gave 4 to 6 eV, HSE06 missed 14 measured band gaps by 0.4 eV on average, nearly always too narrow, and 28 edges of absorption by as much, either way."}, "notes": ["Coordinates of k are in the reciprocal axes of the conventional cell."], "structure": {"cell": {"a": 5.898, "c": 22.553}, "sites": [["Rb", "6c", 0, 0, 0.2016], ["Ba", "3a", 0, 0, 0], ["P", "6c", 0, 0, 0.4287], ["O", "3b", 0, 0, 0.5], ["O", "18f", 0.0498, 0.4786, 0.2544]], "relaxed_in": "r²SCAN", "starting_structure": "a calculated one from the Alexandria database"}, "values": {"band_gap_eV": 5.96, "gap_type": "indirect, but nearly direct", "valence_top_at": "zone-boundary point k = (0, 0, 1.5)", "conduction_bottom_at": "Γ", "least_direct_gap_eV": 5.97, "least_direct_gap_at": "Γ", "band_gap_with_spin_orbit_eV": 5.96}, "ground_state": {"method": "r²SCAN", "program": "dft", "energy_above_hull_meV_per_atom": 54, "band_gap_eV": 4.91, "magnetic_order": "none"}, "notes_on_the_results": {"notes": ["Spin–orbit coupling doesn't change the gap in r²SCAN on this structure, and so is taken not to change HSE06's."]}, "run_times": {"this_property": ["HSE06 single point with band energies (12 atoms, 25 k-points, bands at 3 k-points): 15 s on 16 vCPUs (Intel Xeon).", "r²SCAN+SOC single point with band energies (12 atoms, 49 k-points, with a search for the band edges over many further k-points): 12 s on 16 vCPUs (AMD EPYC).", "Together these used 7.2 vCPU-minutes.", "Of these, the runs added for a study of the band edges with spin–orbit coupling (methods run: r²SCAN+SOC) used 3.2 vCPU-minutes.", "A calculation may also rest on runs that weren't added for it."]}}